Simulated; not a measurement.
{"formula": "LaO", "space_group": "I-43m", "property": "magnetic moments under pressure", "method": {"name": "r²SCAN+rVV10, from cells of slightly less and more volume with the shape and atoms relaxed, at 0 K", "program": "dft", "known_error": "In our tests of r²SCAN on three strongly magnetic metals, the net moment's fall with pressure was within 12% of the measured one in two of them, but three times too small in YFe₂, and in 29 crystals whose d ln m/d ln V was 1 or more, another meta-GGA found no magnetic order in half, and typically differed by a factor of two in the rest."}, "notes": ["The remaining notes are on the crystal's structure and ground state.", "Without a U, r²SCAN+rVV10 can turn an insulating oxide or halide with moments into a metal.", "r²SCAN+rVV10 can give a metal moments that are too large, or that the real one lacks, and can choose the wrong order."], "caution": "The crystal's structure or ground state is in some doubt; see the notes after the results.", "structure": {"cell": {"a": 7.449}, "sites": [["La", "8c", 0.1767, 0.1767, 0.1767], ["O", "8c", 0.3578, 0.3578, 0.3578]], "relaxed_in": "r²SCAN+rVV10", "starting_structure": "a calculated one from the Alexandria database"}, "values": {"log_moment_slope_with_log_volume": 0.03, "hydrostatic_bulk_modulus_GPa": 75.8}, "ground_state": {"method": "r²SCAN+rVV10", "program": "dft", "energy_above_hull_meV_per_atom": 117, "magnetic_order": "ferromagnetic", "kind_of_order_is_decided_in_this_method": false}, "notes_on_the_results": {"notes": ["With 2% less and more volume (steps of 0.02 in ln V), and the shape and atoms relaxed, in the same magnetic order, the pressure changes by +1.58 and −1.45 GPa, which is a bulk modulus of 75.8 GPa.", "The integral of the spin density's size, which is 0.25 μB per atom, changes by −0.09% when squeezed and by +0.04% when stretched, so d ln m/d ln V is 0.03. The net moment doesn't change.", "The remaining notes are on the crystal's structure and ground state.", "The crystal lies 117 meV per atom above another structure of this formula, one from the Materials Project in space group Fm-3m.", "The magnetic order is undecided, since a rougher run with opposed spins, which are slight within the atomic spheres, ended near or below parallel spins and wasn't followed up."]}, "run_times": {"this_property": ["r²SCAN+rVV10 relaxation in a fixed cell, 6 runs (8 atoms, 8×8×8 k-mesh, spin-polarised): from 8 s (1 step) to 48 s (4 steps) on 16 vCPUs, summing to 2.8 min."]}}